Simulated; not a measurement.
{"formula": "NaErS2", "space_group": "R-3m", "property": "quasiparticle band gap", "method": {"name": "G₀W₀ from r²SCAN, without phonons or spin–orbit coupling", "program": "our DFT code", "known_error": "In our tests on five crystals with 4f electrons in the core, to which it gave 4 to 7 eV, G₀W₀ from r²SCAN lay 0.4 to 2.2 eV above the measured gap, mostly an edge of absorption, which real 4f levels can lower."}, "notes": ["The 4f electrons of Er are held in the core, so this is the gap between the other bands, and any 4f level inside it is missed. There is no harder PAW file with that core, so every run has the usual one for Er.", "Excitons absorb light below this gap: by some tens of meV in a covalent semiconductor, by up to several tenths of an eV in an oxide, and by 1 to 4 eV where molecular ions or separate groups, such as NO₂⁻ or VO₄³⁻, hold them.", "Our DFT code gives the quasiparticle levels, and our own scripts extrapolate them in plane waves and k-points and interpolate them onto a denser mesh of k-points.", "Coordinates of k are in the reciprocal axes of the conventional cell.", "The remaining notes are on the crystal's structure and ground state.", "Er is calculated as trivalent, with its 4f electrons held in the core, so their moment and levels are left out. Its PAW file is pslibrary's, regenerated with an added f projector that was set by agreement with VASP."], "caution": "The crystal's structure or ground state is in some doubt; see the notes after the results.", "values": {"band_gap_eV": 4.08, "gap_type": "indirect", "valence_top_at": "Γ", "conduction_bottom_at": "zone-boundary point k = (0, 0.5, 1)", "least_direct_gap_eV": 5.01, "least_direct_gap_at": "zone-boundary point k = (0, 0.5, 1)", "numerical_error_eV": 0.06, "quasiparticle_weight_at_valence_top": 0.78, "quasiparticle_weight_at_conduction_bottom": 0.81, "gap_between_the_same_states_in_r²SCAN_eV": 2.71, "gap_between_the_same_states_with_bare_exchange_eV": 9.5}, "structure": {"cell": {"a": 3.931, "c": 19.821}, "sites": [["Na", "3a", 0, 0, 0], ["Er", "3b", 0, 0, 0.5], ["S", "6c", 0, 0, 0.2421]], "relaxed_in": "r²SCAN", "starting_structure": "a measured one from the Crystallography Open Database"}, "ground_state": {"method": "r²SCAN", "program": "our DFT code", "energy_above_hull_meV_per_atom": 0, "band_gap_eV": 2.71, "magnetic_order_without_4f_moments": "none"}, "notes_on_the_results": {"notes": ["On 128 k-points, with the screening and the empty bands cut off at 100 eV, G₀W₀'s gap is an unconverged 3.89 eV. Extrapolating the mesh, from 32 and 128 points, changes that by +0.01 eV. Extrapolating the basis, by runs with harder PAW files and cutoffs of up to 400 eV on a coarser mesh, and by a remainder that is fitted to higher cutoffs in small cells, changes it by +0.18 eV. The numerical error is about ±0.06 eV, mostly from the basis.", "The remaining notes are on the crystal's structure and ground state.", "Learned potentials relaxed some other structures of this formula and put them higher, and DFT didn't calculate them, so one may still be lower."]}, "run_times": {"this_property": ["Our DFT code, G₀W₀@r²SCAN quasiparticle energies with their ground state, 6 runs (4 atoms): from 6 s (4 k-points, 217 bands, 100 eV screening cutoff) to 37 s (4 k-points, 1,622 bands, 400 eV screening cutoff) on 4 vCPUs (Intel Xeon), summing to 1.8 min.", "Our DFT code, r²SCAN single point with band energies (4 atoms, 108 k-points, bands at 16 k-points): 4 s on 4 vCPUs (Intel Xeon).", "Together these used 7.3 vCPU-minutes."]}}